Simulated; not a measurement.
{"formula": "Ag2BO2F", "space_group": "Cmcm", "property": "band gap", "method": {"name": "HSE06, without phonons or spin–orbit coupling, but for the values that name the coupling", "program": "dft", "known_error": "In our tests on 80 compounds of Cu or Ag, HSE06 missed the measured gap by 0.35 eV on average, and was usually too narrow."}, "structure": {"cell": {"a": 10.316, "b": 6.307, "c": 5.518}, "sites": [["Ag", "8g", 0.2232, 0.072, 0.25], ["B", "4c", 0, 0.6919, 0.25], ["O", "8g", 0.1169, 0.7857, 0.25], ["F", "4c", 0, 0.4723, 0.25]], "relaxed_in": "r²SCAN", "starting_structure": "a calculated one from the Alexandria database"}, "values": {"band_gap_eV": 2.69, "gap_type": "direct", "valence_top_at": "Γ", "conduction_bottom_at": "Γ", "least_direct_gap_eV": 2.69, "band_gap_with_spin_orbit_eV": 2.68}, "ground_state": {"method": "r²SCAN", "program": "dft", "energy_above_hull_meV_per_atom": 89, "band_gap_eV": 1.57, "magnetic_order": "none"}, "notes_on_the_results": {"notes": ["The gap with spin–orbit coupling is HSE06's, less the 0.01 eV that the coupling takes from the gap in r²SCAN on this structure."]}, "run_times": {"this_property": ["HSE06 single point (12 atoms, 60 k-points): 16 s on 16 vCPUs (AMD EPYC).", "r²SCAN+SOC single point with band energies (12 atoms, 60 k-points, with a search for the band edges): 66 s on 16 vCPUs (AMD EPYC).", "Together these used 22 vCPU-minutes.", "Of these, the runs added for a study of the band edges with spin–orbit coupling used 18 vCPU-minutes."]}}